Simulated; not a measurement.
{"material": "amorphous Sb₂₂Te₃₂Se₂₄S₂₂", "nominal_atomic_percent": {"S": 22.0, "Sb": 22.0, "Se": 24.0, "Te": 32.0}, "how_its_cells_were_made": "A learned potential (a NEP) cooled 6 melts of about 100 atoms (starting temperature 1200 K) at 0.7 K/ps, under 0.3 GPa, and another, PET-MAD, annealed them. VASP, in r²SCAN+rVV10 without spin, then relaxed each glass's atoms and volume at 0 K. The melts were cooled under a load, which was chosen to bring six trial glasses near their measured densities. So fast a quench leaves more disorder than a real glass has, and the composition may really crystallise or unmix.", "cells": 6, "density": {"method": "The volume that VASP's r²SCAN+rVV10 gave after the learned potential's quench.", "known_error": "It was about 4% under the measured density in 32 chalcogenide glasses and films.", "g_per_cm3": 5.01}, "thermal_conductivity": {"method": "Calculated by the harmonic theory of Allen and Feldman, in r²SCAN+rVV10 without spin, by our plane-wave PAW DFT code. That relaxed each cell's atoms again at its volume, to 0.003 eV/Å, and found its force constants by perturbation theory, at 300 eV and Γ. They were interpolated to 4×4×4 wavevectors, with the long-ranged forces of the Born charges. Those forces are left out in cells 1, 2, 3, 4 and 5, where the filled and empty levels at that k-point, which may be a defect's, lie within 0.5 eV, and the levels there are smeared by 0.05 eV. A mode's diffusivity sums its couplings to the others by the heat flux, and we gave that sum's delta function a Gaussian's standard deviation of 0.33 to 0.35 meV, which is four spacings of the lower half of the modes. The modes have Bose–Einstein statistics, and the structure is frozen at every temperature. Anharmonicity, the long free paths of sound waves, any electrons' heat and a film's interfaces are left out.", "known_error": "It usually reads low, and it failed its check on changes. For about 35 chalcogenide glasses and films at room temperature, it gave a median of about 0.75 of the measured value, and 0.6 to 1.15 for eight in ten. Most bulk selenides read about 0.7, as did Ge₂Sb₂Te₅, the best-measured film, while one laboratory's films and two Te-rich glasses mostly read high. It followed the changes among bulk Ge–Ga–Se glasses, but among like tellurides it did worse than assuming none. Other temperatures are unchecked, and many such glasses soften or crystallise below 600 K.", "numerical_tests": "In tests on about ten chalcogenide cells, another k-point moved the value at 300 K by up to 4%, and the recommended 500 eV by about 1% at most. Leaving out the Born charges' forces lowered it by 2 to 6%. VASP's force constants, with our own sum, gave 7% more in one cell. Twice the atoms moved GeSe₂'s by −1 ± 3%.", "cautions": ["Some of these results are doubtful; see the notes after them."], "at_300_k_w_per_m_k": 0.152, "its_standard_error_over_the_cells": 0.003, "by_cell_at_300_k_w_per_m_k": {"1": 0.159, "2": 0.159, "3": 0.153, "4": 0.146, "5": 0.139, "6": 0.158}, "thermal_diffusivity_at_300_k_mm2_per_s": 0.119, "by_temperature_w_per_m_k": {"100 K": 0.141, "150 K": 0.147, "200 K": 0.15, "250 K": 0.152, "300 K": 0.152, "400 K": 0.153, "500 K": 0.153, "600 K": 0.154}, "notes_on_the_results": {"cautions": ["In cells 2 and 3, some interpolated modes away from Γ are imaginary, and are left out.", "In cell 2, halving or doubling the Gaussian changes the value at 300 K by 14%.", "In cell 2, halving or doubling the Gaussian changes the value at 100 K by 16%."]}}, "minimum_thermal_conductivity": {"method": "Cahill and Pohl's formula, for comparison, with the speeds of sound from Voigt's averages of VASP's r²SCAN+rVV10 elastic constants. For those a learned potential proposed how the ions follow a strain.", "known_error": "It reads high. For about 35 chalcogenides, the value at 300 K was a median 1.3 times the measured one, and 1.1 to 2.1 for eight in ten. Such cells' Young's moduli average about 14% under the measured ones, so the speeds are probably a little low.", "longitudinal_and_transverse_speeds_km_per_s": [2.3, 1.24], "at_300_k_w_per_m_k": 0.26, "at_high_temperature_w_per_m_k": 0.27}, "thermodynamics": {"method": "Our harmonic sums over the same r²SCAN+rVV10 modes of our DFT code, at constant volume.", "known_error": "They weren't checked against measurements. They leave out anharmonicity, expansion, the glass transition and the configurational entropy.", "heat_capacity_j_per_g_k": {"100 K": 0.198, "150 K": 0.228, "200 K": 0.243, "250 K": 0.251, "300 K": 0.255, "400 K": 0.26, "500 K": 0.262, "600 K": 0.263}, "vibrational_entropy_at_300_k_j_per_k_and_mole_of_atoms": 44.3, "zero_point_energy_mev_per_atom": 23.6}, "vibrations": {"method": "Our sums over the same harmonic r²SCAN+rVV10 modes and Allen–Feldman diffusivities of our DFT code, with the cells pooled. A participation ratio is 1 where all atoms share a mode's energy equally.", "known_error": "They weren't checked against measurements. In four cells of various glasses, VASP's wavenumbers agreed within about 5 cm⁻¹ (root mean square). So small a cell describes the lowest band poorly, and overstates a localised mode's participation ratio.", "columns": ["per cent of the modes", "their mean diffusivity in mm²/s", "per cent of the conductivity at 300 K", "their mean participation ratio at Γ", "per cent of the infrared intensity at Γ, by the Born charges of cell 6"], "by_wavenumber_per_cm": {"0 to 20": [2.9, 0.549, 13.7, 0.38, 0.1], "20 to 40": [10.4, 0.286, 26.0, 0.43, 2.9], "40 to 60": [13.2, 0.2, 23.0, 0.43, 4.4], "60 to 80": [12.4, 0.136, 14.6, 0.39, 6.2], "80 to 100": [10.0, 0.099, 8.6, 0.34, 6.8], "100 to 120": [7.5, 0.068, 4.4, 0.24, 6.3], "120 to 140": [5.8, 0.051, 2.5, 0.17, 7.8], "140 to 160": [6.1, 0.037, 1.9, 0.16, 8.3], "160 to 180": [6.4, 0.032, 1.7, 0.13, 5.3], "180 to 200": [5.2, 0.024, 1.0, 0.1, 9.7], "200 to 220": [4.8, 0.017, 0.6, 0.07, 8.8], "220 to 240": [2.2, 0.018, 0.3, 0.04, 7.3], "240 to 260": [1.9, 0.016, 0.2, 0.05, 3.7], "260 to 280": [2.5, 0.026, 0.5, 0.07, 5.7], "280 to 300": [2.8, 0.021, 0.5, 0.07, 7.5], "300 to 320": [3.1, 0.014, 0.3, 0.05, 4.1], "320 to 340": [1.8, 0.006, 0.1, 0.04, 2.9], "340 to 360": [0.6, 0.01, 0.0, 0.03, 1.9], "360 to 380": [0.1, 0.0, 0.0, 0.02, 0.0], "380 to 400": [0.1, 0.0, 0.0, 0.02, 0.1]}}, "run_times": ["r²SCAN+rVV10 relaxation, perturbation theory and Allen–Feldman sums in our DFT code, 5 runs (100 atoms): 893 to 1,166 s each on 16 vCPUs (AMD EPYC).", "r²SCAN+rVV10 relaxation, perturbation theory with a field and Allen–Feldman sums in our DFT code (100 atoms): 1,050 s on 16 vCPUs (AMD EPYC)."]}